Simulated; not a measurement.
{"formula": "CaAu3Ga", "space_group": "Pa-3", "property": "dilute substitutional solute", "of": {"solute": "Si"}, "method": {"name": "r²SCAN supercell, relaxed in a fixed cell and corrected for its strain", "program": "dft", "known_error": "In pure non-magnetic metals, plain r²SCAN missed 22 measured heats of solution by 0.13 eV on average and up to 0.5, 32 changes of volume by 0.6 Å³ and up to 3.8, with transition metals' the worst, and 18 bindings with a vacancy by 0.07 eV and up to 0.2, and all three heats at saturation were 0.3 to 0.7 eV too high; no compound was checked."}, "notes": ["One atom of Si took the place of one of Ga or Au or Ca in a supercell of 80 atoms that repeats every 13.0 Å, and the atoms were relaxed in the fixed cell. Each of three unlike sites was calculated.", "The values leave out spin–orbit coupling."], "caution": "Some of these results are doubtful; see the notes after them.", "values": {"replaces": "Ga", "heat_of_solution_from_its_element_eV": -0.17, "chemical_potential_of_the_replaced_atom_for_that_heat_from_its_element_eV": -0.59, "heat_of_solution_at_saturation_eV": 0.15, "change_of_volume_Å3_per_solute_atom": -3.0}, "structure": {"cell": {"a": 9.196}, "sites": [["Ca", "8c", 0.1103, 0.1103, 0.1103], ["Au", "24d", 0.0711, 0.737, 0.1327], ["Ga", "8c", 0.384, 0.384, 0.384]], "relaxed_in": "r²SCAN", "starting_structure": "a measured one from the Crystallography Open Database"}, "ground_state": {"method": "r²SCAN", "program": "dft", "energy_above_hull_meV_per_atom": 0, "magnetic_order": "none"}, "notes_on_the_results": {"notes": ["Its heat of solution on Ga is −0.17 eV, counted from Si (space group Fd-3m), so dissolving it gives off heat. That is for the growth of the host that favours the solute most, with a chemical potential, counted from the element at 0 K, of −0.59 eV for Ga, in equilibrium with solid CaAu₂ from the Materials Project and solid Ca₂Au₇ (structure by analogy). The heat would be 0.86 eV on Au and 0.91 eV on Ca, in the growth that favours each. So those differences needn't be site preferences. The Si prefers the site of Ga to that of Au by 1.18 eV where the host is grown poorest in Ga, the site of Ga to that of Au by 0.87 eV where it is poorest in Au, and the site of Ga to that of Ca by 0.94 eV where it is poorest in Ca. At saturation the heat on Ga is 0.15 eV, with chemical potentials, counted from the elements at 0 K, of −0.08 eV for Si and −0.35 eV for Ga, in equilibrium with solid Ca₂Au₆Si₃ from Alexandria and solid Ca₃Au₉Si₂ (structure by analogy). That heat depends on how stable solid Ca₂Au₆Si₃ and solid Ca₃Au₉Si₂ really are, for which only a predicted structure was used. The higher the heat at saturation, the less dissolves.", "With the Si on Ga, relaxing moves the nearest atoms: 6 Au by 0.08 Å inwards on average. The Si ends 0.03 Å off the site, and as nearest neighbours has 6 Au at 2.50 to 2.62 Å. By the cell's stress and the host's bulk modulus, each atom of Si would shrink the crystal by 3.0 Å³, or 15% of a mean atom's volume. The solute is set against the supercell relaxed without it, which lies 0.03 eV above the undistorted crystal. This state has no moments, and no run started with one on the solute.", "On Au the Si would change the volume by −2.8 Å³, ends 0.57 Å off the site, and has 5 Au at 2.52 to 2.76 Å and 1 Ga at 2.79 Å. On Ca it would change the volume by −7.0 Å³, ends 0.71 Å off the site, and has 6 Au at 2.62 to 2.82 Å.", "No site between the atoms was calculated. Each cell was relaxed again after the Si had been pushed 0.3 Å off its place, so that no symmetry could hold it. That lowered the cell's energy by 0.03 eV for the lone Si on Au, and the results above are for that form. A lower form may still have been missed. Zero-point motion and the entropy of vibrations are left out."]}, "run_times": {"this_property": ["Choice of a supercell: 1 s on 16 vCPUs (AMD EPYC).", "r²SCAN single point, 11 runs: from 27 s (40 atoms, 250 k-points) to 27 min (80 atoms, 5×5×5 k-mesh) on 16 vCPUs, summing to 1.7 h.", "r²SCAN relaxation in a fixed cell, 10 runs (80 atoms, 2×2×2 k-mesh): from 43 s (4 steps) to 5.1 min (5 steps) on 16 vCPUs, summing to 17 min.", "Together these used 32 vCPU-hours.", "Its runs, timed or not, include those on the perfect crystal, but not any shared ones behind its elements' energies and its competing phases."]}}